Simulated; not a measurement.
{"formula": "Tl2SiF6", "space_group": "Fm-3m", "property": "band gap under pressure", "method": {"name": "r²SCAN, from cells of slightly less and more volume with the shape and atoms relaxed, at 0 K", "program": "dft", "known_error": "In our tests of r²SCAN on nine mostly stiff crystals without moments, the gap's dE/d ln V was on average 1.0 eV from the measured one and its dE/dP 7 meV per GPa, though a soft crystal's error per GPa can be many times that."}, "notes": ["The slopes leave out spin–orbit coupling, which can change them.", "The remaining notes are on the crystal's structure and ground state.", "Without spin–orbit coupling, the gap in r²SCAN of a halide of Tl or Pb is typically about 10% too narrow.", "With spin–orbit coupling a gap in r²SCAN is usually too narrow, so it needn't be nearer the real one than the gap without."], "structure": {"cell": {"a": 8.442}, "sites": [["Tl", "8c", 0.25, 0.25, 0.25], ["Si", "4a", 0, 0, 0], ["F", "24e", 0.2013, 0, 0]], "relaxed_in": "r²SCAN", "starting_structure": "a calculated one from the Materials Project"}, "values": {"gap_slope_with_pressure_meV_per_GPa": -55.4, "gap_slope_with_log_volume_eV": 1.42, "least_direct_gap_slope_with_log_volume_eV": 1.42, "hydrostatic_bulk_modulus_GPa": 25.7}, "ground_state": {"method": "r²SCAN", "program": "dft", "energy_above_hull_meV_per_atom": 0, "band_gap_eV": 5.37, "band_gap_with_spin_orbit_eV": 5.12, "magnetic_order": "none"}, "notes_on_the_results": {"notes": ["With 2% less and more volume (steps of 0.02 in ln V), and the shape and atoms relaxed, the pressure changes by +0.55 and −0.48 GPa, which is a bulk modulus of 25.7 GPa.", "The r²SCAN gap changes by −29 meV when squeezed and by +28 meV when stretched, so dE/d ln V is 1.42 eV and dE/dP is −55.4 meV per GPa.", "The gap stays direct, so the least direct gap has nearly the same slope."]}, "run_times": {"this_property": ["r²SCAN relaxation in a fixed cell, 3 runs (9 atoms, 7×7×7 k-mesh): from 7 s (3 steps) to 9 s (1 step) on 4 vCPUs (AMD EPYC), summing to 24 s.", "r²SCAN single point with band energies, 3 runs (9 atoms, 4×4×4 k-mesh, bands at 23 k-points): 4 s each on 4 vCPUs (AMD EPYC), summing to 12 s.", "Together these used 2.4 vCPU-minutes."]}}